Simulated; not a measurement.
{"formula": "C13H17N3O", "space_group": "P2_1", "property": "electric field gradients and quadrupole couplings", "method": {"name": "r²SCAN+rVV10", "program": "dft", "known_error": "In our tests on 74 crystals, 83 quadrupole couplings of various elements lay typically 10% from the measured ones, and within 25% four times in five, though small ones can be far off."}, "notes": ["The gradients are for atoms at rest. Vzz is the tensor's principal value of largest size. A coupling is the size of eQVzz/h, for the isotope's tabulated quadrupole moment Q (Stone, IAEA, INDC(NDS)-0833, 2021). A site's number counts its element's sites in the structure's order.", "Our tests had no ²H, and no ¹⁴N in a molecule. Where water or a CH₃, NH₃ or NH₄ group turns, a measured coupling is an average, and can be far smaller.", "The remaining notes are on the crystal's structure and ground state.", "In a crystal of molecules, the gap in r²SCAN+rVV10 was typically 35 to 45% narrower than by G₀W₀ in our tests."], "caution": "Some of these results are doubtful; see the notes after them.", "structure": {"cell": {"a": 6.316, "b": 8.515, "c": 10.793, "beta": 93.47}, "sites": [["C", "2a", 0.0432, 0.0036, 0.3395], ["C", "2a", 0.1066, 0.3967, 0.8504], ["C", "2a", 0.14, 0.3058, 0.0348], ["C", "2a", 0.1345, 0.4513, 0.7305], ["C", "2a", 0.0994, 0.8908, 0.1055], ["C", "2a", 0.2439, 0.5613, 0.3507], ["C", "2a", 0.246, 1, 0.2927], ["C", "2a", 0.237, 0.8006, 0.9016], ["C", "2a", 0.2787, 0.942, 0.1751], ["C", "2a", 0.3224, 0.9545, 0.8531], ["C", "2a", 0.4039, 0.5768, 0.2526], ["C", "2a", 0.3882, 0.8765, 0.6431], ["C", "2a", 0.4426, 0.3648, 0.45], ["H", "2a", 0.0236, 0.0481, 0.4322], ["H", "2a", 0.122, 0.4744, 0.321], ["H", "2a", 0.2043, 0.2614, 0.1232], ["H", "2a", 0.167, 0.674, 0.3658], ["H", "2a", 0.1663, 0.7279, 0.827], ["H", "2a", 0.1891, 0.0271, 0.8142], ["H", "2a", 0.2896, 0.4549, 0.693], ["H", "2a", 0.2639, 0.959, 0.6067], ["H", "2a", 0.3222, 0.608, 0.1637], ["H", "2a", 0.3214, 0.2788, 0.4187], ["H", "2a", 0.3147, 0.7613, 0.6528], ["H", "2a", 0.3803, 0.043, 0.3502], ["H", "2a", 0.3664, 0.7344, 0.949], ["H", "2a", 0.3967, 0.0206, 0.9308], ["H", "2a", 0.4351, 0.9345, 0.1393], ["H", "2a", 0.5123, 0.3283, 0.5401], ["H", "2a", 0.5148, 0.6736, 0.2783], ["O", "2a", 0.3436, 0.5131, 0.4663], ["N", "2a", 0.0728, 0.8289, 0.9876], ["N", "2a", 0.2533, 0.344, 0.9413], ["N", "2a", 0.4812, 0.9301, 0.763]], "relaxed_in": "r²SCAN+rVV10", "starting_structure": "a measured one from the Crystallography Open Database"}, "values": {"sites": {"C1": {"Vzz_1e21_V_per_m2": 2.56, "asymmetry": 0.08}, "C2": {"Vzz_1e21_V_per_m2": -2.05, "asymmetry": 0.64}, "C3": {"Vzz_1e21_V_per_m2": -2.69, "asymmetry": 0.29}, "C4": {"Vzz_1e21_V_per_m2": 2.58, "asymmetry": 0.18}, "C5": {"Vzz_1e21_V_per_m2": -2.65, "asymmetry": 0.11}, "C6": {"Vzz_1e21_V_per_m2": 3.66, "asymmetry": 0.19}, "C7": {"Vzz_1e21_V_per_m2": 2.54, "asymmetry": 0.07}, "C8": {"Vzz_1e21_V_per_m2": 3.46, "asymmetry": 0.24}, "C9": {"Vzz_1e21_V_per_m2": 2.49, "asymmetry": 0.36}, "C10": {"Vzz_1e21_V_per_m2": 1.92, "asymmetry": 0.66}, "C11": {"Vzz_1e21_V_per_m2": 2.0, "asymmetry": 0.18}, "C12": {"Vzz_1e21_V_per_m2": 2.0, "asymmetry": 0.25}, "C13": {"Vzz_1e21_V_per_m2": 3.71, "asymmetry": 0.24}, "H1": {"Vzz_1e21_V_per_m2": 2.91, "asymmetry": 0.06, "isotope": "2H", "quadrupole_coupling_size_MHz": 0.201, "highest_NQR_line_MHz": 0.154}, "H2": {"Vzz_1e21_V_per_m2": 2.59, "asymmetry": 0.07, "isotope": "2H", "quadrupole_coupling_size_MHz": 0.179, "highest_NQR_line_MHz": 0.138}, "H3": {"Vzz_1e21_V_per_m2": 2.8, "asymmetry": 0.1, "isotope": "2H", "quadrupole_coupling_size_MHz": 0.193, "highest_NQR_line_MHz": 0.15}, "H4": {"Vzz_1e21_V_per_m2": 2.68, "asymmetry": 0.07, "isotope": "2H", "quadrupole_coupling_size_MHz": 0.185, "highest_NQR_line_MHz": 0.142}, "H5": {"Vzz_1e21_V_per_m2": 2.68, "asymmetry": 0.08, "isotope": "2H", "quadrupole_coupling_size_MHz": 0.185, "highest_NQR_line_MHz": 0.143}, "H6": {"Vzz_1e21_V_per_m2": 2.52, "asymmetry": 0.06, "isotope": "2H", "quadrupole_coupling_size_MHz": 0.174, "highest_NQR_line_MHz": 0.133}, "H7": {"Vzz_1e21_V_per_m2": 2.93, "asymmetry": 0.04, "isotope": "2H", "quadrupole_coupling_size_MHz": 0.203, "highest_NQR_line_MHz": 0.154}, "H8": {"Vzz_1e21_V_per_m2": 2.53, "asymmetry": 0.05, "isotope": "2H", "quadrupole_coupling_size_MHz": 0.175, "highest_NQR_line_MHz": 0.133}, "H9": {"Vzz_1e21_V_per_m2": 2.72, "asymmetry": 0.05, "isotope": "2H", "quadrupole_coupling_size_MHz": 0.188, "highest_NQR_line_MHz": 0.143}, "H10": {"Vzz_1e21_V_per_m2": 2.62, "asymmetry": 0.08, "isotope": "2H", "quadrupole_coupling_size_MHz": 0.181, "highest_NQR_line_MHz": 0.14}, "H11": {"Vzz_1e21_V_per_m2": 2.71, "asymmetry": 0.05, "isotope": "2H", "quadrupole_coupling_size_MHz": 0.187, "highest_NQR_line_MHz": 0.142}, "H12": {"Vzz_1e21_V_per_m2": 2.85, "asymmetry": 0.07, "isotope": "2H", "quadrupole_coupling_size_MHz": 0.197, "highest_NQR_line_MHz": 0.151}, "H13": {"Vzz_1e21_V_per_m2": 2.66, "asymmetry": 0.07, "isotope": "2H", "quadrupole_coupling_size_MHz": 0.184, "highest_NQR_line_MHz": 0.141}, "H14": {"Vzz_1e21_V_per_m2": 2.7, "asymmetry": 0.08, "isotope": "2H", "quadrupole_coupling_size_MHz": 0.187, "highest_NQR_line_MHz": 0.144}, "H15": {"Vzz_1e21_V_per_m2": 2.71, "asymmetry": 0.08, "isotope": "2H", "quadrupole_coupling_size_MHz": 0.187, "highest_NQR_line_MHz": 0.144}, "H16": {"Vzz_1e21_V_per_m2": 2.75, "asymmetry": 0.07, "isotope": "2H", "quadrupole_coupling_size_MHz": 0.19, "highest_NQR_line_MHz": 0.146}, "H17": {"Vzz_1e21_V_per_m2": 2.54, "asymmetry": 0.06, "isotope": "2H", "quadrupole_coupling_size_MHz": 0.176, "highest_NQR_line_MHz": 0.134}, "O": {"Vzz_1e21_V_per_m2": -18.9, "asymmetry": 0.83, "isotope": "17O", "quadrupole_coupling_size_MHz": 11.7, "highest_NQR_line_MHz": 3.19}, "N1": {"Vzz_1e21_V_per_m2": -6.16, "asymmetry": 0.13, "Vzz_axis": "at 89° to its shortest bond (to C)", "isotope": "14N", "quadrupole_coupling_size_MHz": 3.04, "highest_NQR_line_MHz": 2.38}, "N2": {"Vzz_1e21_V_per_m2": -7.33, "asymmetry": 0.22, "Vzz_axis": "at 50° to its shortest bond (to C)", "isotope": "14N", "quadrupole_coupling_size_MHz": 3.62, "highest_NQR_line_MHz": 2.92}, "N3": {"Vzz_1e21_V_per_m2": -11.1, "asymmetry": 0.03, "Vzz_axis": "at 71° to its shortest bond (to C)", "isotope": "14N", "quadrupole_coupling_size_MHz": 5.48, "highest_NQR_line_MHz": 4.16}}}, "ground_state": {"method": "r²SCAN+rVV10", "program": "dft", "energy_above_hull_meV_per_atom": 177, "magnetic_order": "none"}, "notes_on_the_results": {"notes": ["By Löwdin's projections, N1's p orbital along the axis of Vzz holds 1.50 electrons, and the two across it 1.19 each on average; N2's p orbital along the axis of Vzz holds 1.57 electrons, and the two across it 1.19 each on average; N3's p orbital along the axis of Vzz holds 1.68 electrons, and the two across it 1.13 each on average. These counts move charge from anions to cations, so they compare only between sites with like neighbours, and to about 0.03 electron. In our tests such counts followed large changes of a gradient, but not always those of about 10%.", "Where the asymmetry is near 1, Vzz's sign and axis say little.", "The remaining notes are on the crystal's structure and ground state.", "Its volume ends 6% smaller than in the measured structure from which it began. The calculation leaves out thermal and zero-point expansion."]}, "run_times": {"this_property": ["r²SCAN+rVV10 single point with electric field gradients (68 atoms, 72 k-points): 33 s on 16 vCPUs (Intel Xeon).", "r²SCAN+rVV10 single point (68 atoms, 72 k-points): 23 s on 16 vCPUs (AMD EPYC).", "Together these used 15 vCPU-minutes."]}}